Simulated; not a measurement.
{"formula": "MgSnSi4O10", "space_group": "P4/ncc", "property": "lattice thermal conductivity", "of": {"temperature_K": 300}, "method": {"name": "harmonic phonons by finite displacements in r²SCAN", "program": "Our DFT code for the forces and phonopy 4.13 for the interpolation, with our own scripts for the force constants and sums", "known_error": "In our tests of r²SCAN, 11 of 136 crystals with a measured structure had an imaginary mode, and in 7 crystals whose lowest mode was at 20i to 73i cm⁻¹, VASP's lay within 9 cm⁻¹ of it."}, "notes": ["The values leave out spin–orbit coupling.", "The remaining notes are on the crystal's structure and ground state.", "The gap in r²SCAN is typically 20 to 30% too narrow, by our tests."], "caution": "Some of these results are doubtful; see the notes after them.", "values": {"conductivity_W_per_m_K": null}, "structure": {"origin_choice": 2, "cell": {"a": 7.45, "c": 14.754}, "sites": [["Mg", "4b", 0.75, 0.25, 0], ["Sn", "4c", 0.25, 0.25, 0.1219], ["Si", "16g", 0.0106, 0.6053, 0.1461], ["O", "8f", 0.5699, 0.4301, 0.25], ["O", "16g", 0.0095, 0.1813, 0.8702], ["O", "16g", 0.0359, 0.6593, 0.4247]], "relaxed_in": "r²SCAN", "starting_structure": "a calculated one from the Materials Project"}, "ground_state": {"method": "r²SCAN", "program": "our DFT code", "energy_above_hull_meV_per_atom": 99, "magnetic_order": "none"}, "notes_on_the_results": {"notes": ["No conductivity was calculated, since the Boltzmann equation needs every phonon to be real.", "There are imaginary modes at 4 of the 6 wavevectors that were calculated. The lowest calculated mode is 46i cm⁻¹ at Z. It has 97% of its kinetic energy on O. O moves furthest. So the crystal would distort at 0 K, unless zero-point motion prevents it. Heat can make such a structure stable, which harmonic phonons can't show."]}, "run_times": {"this_property": ["Our DFT code, r²SCAN single point, 113 runs: from 25 s (64 atoms, 32 k-points) to 2.9 min (128 atoms, 16 k-points) on 16 vCPUs (Intel Xeon), summing to 2.6 h.", "Our DFT code, r²SCAN DFPT permittivity and Born charges with their ground state (64 atoms, 18 k-points, further k-points of its own for the field's response): 40 s on 16 vCPUs (Intel Xeon).", "phonopy, phonon spectrum and thermal properties from given force constants (64 atoms): 19 s on 4 vCPUs (AMD EPYC).", "phonopy, phonon density of states from given force constants (64 atoms): 3 s on 4 vCPUs (AMD EPYC).", "Together these used 42 vCPU-hours."]}}